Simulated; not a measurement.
{"formula": "AlMoF6", "space_group": "Fm-3m", "property": "lattice thermal conductivity", "of": {"temperature_K": 300}, "method": {"name": "harmonic phonons by finite displacements in r²SCAN+U", "program": "Our DFT code for the forces and phonopy 4.13 for the interpolation, with our own scripts for the force constants and sums", "known_error": "In our tests of r²SCAN, 11 of 136 crystals with a measured structure had an imaginary mode, and in 7 crystals whose lowest mode was at 20i to 73i cm⁻¹, VASP's lay within 9 cm⁻¹ of it."}, "notes": ["Its magnetic state has less symmetry than its space group, as has any distortion that comes with it, which can split modes, and where it makes two kinds of one named point, the softer is listed.", "The remaining notes are on the crystal's structure and ground state.", "The gap in r²SCAN+U may be too narrow, but a U on Mo or W can also open a gap in a crystal that is really a metal.", "r²SCAN+U can choose the wrong magnetic order, or give one to a crystal that really has none."], "caution": "Some of these results are doubtful; see the notes after them.", "structure": {"cell": {"a": 7.715}, "sites": [["Al", "4a", 0, 0, 0], ["Mo", "4b", 0.5, 0.5, 0.5], ["F", "24e", 0.2333, 0, 0]], "relaxed_in": "r²SCAN+U (U = 2.7 eV on Mo)", "starting_structure": "a calculated one, made by putting other elements into a structure from the Materials Project or the Crystallography Open Database and relaxing it with the learned potential PET-OMat"}, "values": {"conductivity_W_per_m_K": null}, "ground_state": {"method": "r²SCAN+U", "program": "our DFT code", "energy_above_hull_meV_per_atom": 25, "magnetic_order": "antiferromagnetic"}, "notes_on_the_results": {"notes": ["No conductivity was calculated, since the Boltzmann equation needs every phonon to be real.", "There are imaginary modes at 3 of the 4 wavevectors that were calculated. The lowest calculated mode is 67i cm⁻¹ at Γ. It has 100% of its kinetic energy on F. F moves furthest. So the crystal would distort at 0 K, unless zero-point motion prevents it. Heat can make such a structure stable, which harmonic phonons can't show."]}, "run_times": {"this_property": ["Our DFT code, r²SCAN+U single point (16 atoms, 64 k-points, spin-polarised): 15 s on 4 vCPUs (AMD EPYC).", "Our DFT code, r²SCAN+U single point, 24 runs (spin-polarised): from 8 s (16 atoms, 64 k-points) to 22 s (32 atoms, 32 k-points) on 16 vCPUs (AMD EPYC), summing to 6.0 min.", "Our DFT code, PBEsol+U single point, 2 runs (16 atoms, spin-polarised): 8 s (36 k-points) and 20 s (245 k-points) on 4 vCPUs (AMD EPYC).", "Our DFT code, PBEsol+U relaxation (16 atoms, 36 k-points, spin-polarised, 5 steps): 18 s on 4 vCPUs (AMD EPYC).", "Our DFT code, PBEsol+U single point with band energies (16 atoms, 245 k-points, bands at 49 k-points, spin-polarised): 15 s on 16 vCPUs (AMD EPYC).", "Our DFT code, PBEsol+U single point with band energies (16 atoms, 245 k-points, bands at 4 k-points, spin-polarised): 23 s on 4 vCPUs (AMD EPYC).", "Our DFT code, PBEsol+U DFPT permittivity and Born charges with their ground state (16 atoms, 36 k-points, further k-points of its own for the field's response, spin-polarised): 25 s on 16 vCPUs (AMD EPYC).", "phonopy, phonon spectrum and thermal properties from given force constants (8 atoms): 2 s on 4 vCPUs (AMD EPYC).", "phonopy, phonon density of states from given force constants (8 atoms): 2 s on 4 vCPUs (AMD EPYC).", "Together these used 1.9 vCPU-hours."]}}